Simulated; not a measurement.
{"formula": "YGaO3", "space_group": "P6_3cm", "property": "Bader charges", "method": {"name": "r²SCAN, with Bader's analysis of the density", "program": "our DFT code", "known_error": "In our tests on over 100 crystals, our DFT code's and VASP's mean charges of an element differed by 0.01 e in the median, and by about 0.3 e at most, in perchlorates, where our DFT code's match a calculation with all the electrons."}, "notes": ["A Bader charge is not an oxidation state: in a salt it's usually smaller, and in an alloy it also counts how the atoms share the space.", "Our own script averages the atoms' charges, and gives any maximum of the density on a bond between two like atoms of a non-metal or metalloid to those atoms.", "The remaining notes are on the crystal's structure and ground state.", "A real form can lie above another if it is made at high pressure or temperature. DFT can also misrank two forms, as r²SCAN puts rutile above anatase, and hcp Co above bcc.", "The gap in r²SCAN is typically 20 to 30% too narrow, by our tests."], "caution": "The crystal's structure or ground state is in some doubt; see the notes after the results.", "values": {"mean_charges_e": {"Y": 2.24, "Ga": 1.94, "O": -1.39}, "mean_basin_volumes_Å3": {"Y": 11.8, "Ga": 8.6, "O": 13.7}}, "structure": {"cell": {"a": 6.052, "c": 11.623}, "sites": [["Y", "2a", 0, 0, 0], ["Y", "4b", "1/3", "2/3", 0.0408], ["Ga", "6c", 0.3343, 0, 0.2743], ["O", "2a", 0, 0, 0.2957], ["O", "4b", "1/3", "2/3", 0.2566], ["O", "6c", 0.3071, 0, 0.1124], ["O", "6c", 0.3591, 0, 0.4353]], "relaxed_in": "r²SCAN", "starting_structure": "a calculated one from the Materials Project"}, "ground_state": {"method": "r²SCAN", "program": "our DFT code", "energy_above_hull_meV_per_atom": 38, "magnetic_order": "none"}, "notes_on_the_results": {"notes": ["The remaining notes are on the crystal's structure and ground state.", "Another structure of this formula, one built by analogy in space group Pnma, lies 7 meV per atom below the crystal."]}, "run_times": {"this_property": ["Our DFT code, r²SCAN single point with Bader charges (30 atoms, 144 k-points): 28 s on 4 vCPUs (AMD EPYC)."]}}